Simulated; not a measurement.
{"formula": "K3LaSb2O6", "space_group": "P-3m1", "property": "refractive index and optical absorption", "method": {"name": "r²SCAN by independent particles, moved to HSE06's gap, without excitons, local fields, phonons or spin–orbit coupling", "program": "dft", "known_error": "In our tests on 54 crystals with direct gaps over 1.2 eV, it missed the refractive index measured below the gap by 3% on average, while Abbe numbers were about a quarter too high, and absorption near the edge was often only half the measured."}, "notes": ["If p, d or f levels of Sb form a band edge, spin–orbit coupling mixes them, which can brighten a weak or forbidden transition, though not one that parity forbids. r²SCAN misplaces the f levels of La, so the transitions from or to them are unreliable.", "Coordinates of k are in the reciprocal axes of the conventional cell.", "The remaining notes are on the crystal's structure and ground state.", "The gap in r²SCAN is typically 20 to 30% too narrow, by our tests."], "caution": "Some of these results are doubtful; see the notes after them.", "structure": {"cell": {"a": 6.216, "c": 7.171}, "sites": [["K", "1a", 0, 0, 0], ["K", "2d", "1/3", "2/3", 0.3594], ["La", "1b", 0, 0, 0.5], ["Sb", "2d", "1/3", "2/3", 0.8343], ["O", "6i", 0.1773, 0.8227, 0.7005]], "relaxed_in": "r²SCAN", "starting_structure": "a guess, made by putting other elements into another crystal's structure, and relaxing or resizing it with learned potentials"}, "values": {"refractive_index_at_long_wavelengths": 1.85, "electronic_permittivity": 3.42, "refractive_index_at_589_nm": 1.9, "refractive_index_at_589_nm_by_polarisation": {"across c": 1.93, "along c": 1.84}, "birefringence_at_long_wavelengths": 0.073, "birefringence_at_589_nm": 0.093, "abbe_number": 21, "onset_of_direct_absorption_at_1_per_μm_eV": 4.46, "onset_above_band_gap_eV": 0.41, "onset_of_direct_absorption_at_10_per_μm_eV": 4.47, "direct_absorption_at_589_nm_per_μm": 0, "efficiency_of_an_ideal_solar_cell_0.5_μm_thick_by_direct_absorption_percent": 0.0}, "ground_state": {"method": "r²SCAN", "program": "dft", "energy_above_hull_meV_per_atom": 0, "magnetic_order": "none"}, "notes_on_the_results": {"notes": ["Every transition is moved up by 0.69 eV, which makes the least direct gap 4.46 eV, as in HSE06. The band gap in HSE06 is 4.06 eV, and without phonons nothing is absorbed between the two.", "The transition across r²SCAN's least direct gap, at a point near k = (0.36, 0.28, 0), is weak: its Kane energy 2|p|²/m is 0.86 eV, as a mean over polarisations (1.3 across c and 0.00 along c). The first transition at that point whose mean Kane energy is 1 eV or more lies 1.21 eV higher. But absorption is strong just above that gap, so the transition across the least direct gap doesn't describe the edge.", "The polarisations' onsets lie close together: their spread, from where one reaches 1 per μm to where all do, is 0.04 eV.", "Up to 11 eV, the mean ε₂, smoothed by 0.1 eV, has 5 peaks, of which the lowest in energy and the most prominent are 3.9 at 4.6 eV, 2.4 at 5.3 eV, 5.5 at 7.5 eV and 2.3 at 10.2 eV.", "Spin–orbit coupling, which is left out, narrows the least direct gap by 0.07 eV, and may move the onsets by as much.", "The onsets share the error of HSE06's gap. In our tests on crystals other than halides to which it gave 4 to 6 eV, HSE06 missed 14 measured band gaps by 0.4 eV on average, nearly always too narrow, and 28 edges of absorption by as much, either way."]}, "run_times": {"this_property": ["HSE06 single point with band energies (12 atoms, 3×3×3 k-mesh, bands at 5 k-points): 18 s on 16 vCPUs (AMD EPYC).", "r²SCAN single point with independent-particle optics (12 atoms, 100 k-points, 111 bands, k·p interpolation between the k-points): 27 s on 4 vCPUs (AMD EPYC).", "r²SCAN single point with independent-particle optics (12 atoms, 100 k-points, 1 k-point for the optics, 37 empty bands): 10 s on 4 vCPUs (AMD EPYC).", "Together these used 7.3 vCPU-minutes."]}}